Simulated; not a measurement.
{"series": "Capture at the (+3/+2) level of N_O in wurtzite ZnO, alone and with a neighbouring defect", "what_changes": "the neighbour", "about": "These values are gathered from the members' own records, and the series may have further members that aren't given here. A pair of members is compared in the methods that have both. The methods disagree on it if two put it in opposite orders, each by more than any stated margin, and it's otherwise too close to tell if one is within that margin. Signs are counted likewise. A percentage is null where the mean size is within the margin. Agreement between methods doesn't show that they're right.", "quantities": [{"quantity": "the level above the valence band, in eV", "methods_and_checks": ["DFT, in supercells of 120 to 224 sites, with the screened hybrid HSE06, r²SCAN with 1/ε∞ of exact exchange (DD-r²SCAN), the middle-range hybrid HISS and plain r²SCAN. Each has its own band edges and its own curves, along the line between the two charges' minima. A small v is a vacancy. HSE06's levels passed their lab check, missing 55 measured ones, mostly in Si, Ge and GaN, by 0.13 eV on average (10% of the gap), while HISS's and r²SCAN's failed it. HSE06's differences within a host missed by 0.14 eV, nearly their own mean size, its only three in oxides were about 0.4 eV too shallow, and no gate oxide or silicon nitride was checked."], "members": [{"member": "N_O", "note": "+2 is never the stable charge. It's outside the gap in r²SCAN.", "HSE06": 0.72, "DD-r²SCAN": 1.3, "HISS": 1.32, "r²SCAN": -0.11}, {"member": "N_O–H_i", "note": "+3 is never the stable charge. +2 is never the stable charge. Its own record has further notes. Its +2 is a form that was reached from a neighbouring charge, 0.21 eV (8% of the gap) under the search's, and other members may have such a form uncounted. It's outside the gap in r²SCAN.", "HSE06": 0.3, "DD-r²SCAN": 0.74, "HISS": 0.73}, {"member": "Mg_Zn–N_O", "note": "+2 is never the stable charge. Its own record has further notes. It's outside the gap in r²SCAN.", "HSE06": 0.72, "DD-r²SCAN": 1.23, "HISS": 1.28, "r²SCAN": -0.2}, {"member": "Cu_Zn–N_O", "note": "Its own record has further notes. In Cu_Zn–N_O(+3), N has left its site. In Cu_Zn–N_O(+2), N has left its site. It's outside the gap in r²SCAN.", "HSE06": 0.56, "DD-r²SCAN": 1.0, "HISS": 1.02, "r²SCAN": -0.23}, {"member": "Ag_Zn–N_O", "note": "Its own record has further notes. In Ag_Zn–N_O(+3), N has left its site. It's outside the gap in r²SCAN.", "DD-r²SCAN": 0.55, "r²SCAN": -0.44}]}, {"quantity": "the mean of the two charges' relaxation energies, in eV", "methods_and_checks": ["DFT, in supercells of 120 to 224 sites, with the screened hybrid HSE06, r²SCAN with 1/ε∞ of exact exchange (DD-r²SCAN), the middle-range hybrid HISS and plain r²SCAN. Each has its own band edges and its own curves, along the line between the two charges' minima. A small v is a vacancy. These missed their lab check: 20 in HSE06, mostly in GaN, were too large by 0.17 eV on average (53% of their mean), as an offset and not a factor, though changes within a host were good to 28%."], "members": [{"member": "N_O", "note": "+2 is never the stable charge. r²SCAN's rests on an extended curve.", "HSE06": 1.27, "DD-r²SCAN": 1.35, "HISS": 1.44, "r²SCAN": 0.98}, {"member": "N_O–H_i", "note": "+3 is never the stable charge. +2 is never the stable charge. Its own record has further notes. Its +2 is a form that was reached from a neighbouring charge, 0.21 eV (8% of the gap) under the search's, and other members may have such a form uncounted. r²SCAN's rests on an extended curve.", "HSE06": 1.22, "DD-r²SCAN": 1.3, "HISS": 1.4, "r²SCAN": 0.92}, {"member": "Mg_Zn–N_O", "note": "+2 is never the stable charge. Its own record has further notes. r²SCAN's rests on an extended curve.", "HSE06": 1.46, "DD-r²SCAN": 1.54, "HISS": 1.62, "r²SCAN": 1.19}, {"member": "Cu_Zn–N_O", "note": "Its own record has further notes. In Cu_Zn–N_O(+3), N has left its site. In Cu_Zn–N_O(+2), N has left its site. r²SCAN's rests on an extended curve.", "HSE06": 1.08, "DD-r²SCAN": 1.15, "HISS": 1.18, "r²SCAN": 0.84}, {"member": "Ag_Zn–N_O", "note": "Its own record has further notes. In Ag_Zn–N_O(+3), N has left its site. r²SCAN's rests on an extended curve.", "HSE06": 1.04, "DD-r²SCAN": 1.09, "HISS": 1.19, "r²SCAN": 0.73}], "agreement": {"margin": 0.03, "all methods": {"on_each_member's_sign": {"agree": 5, "disagree": 0}, "on_each_pair's_order": {"agree": 9, "disagree": 0, "too_close_to_tell": 1}}, "DD-r²SCAN against HSE06": {"on_each_member's_sign": {"agree": 5, "disagree": 0}, "on_each_pair's_order": {"agree": 10, "disagree": 0}, "mean_difference": 0.072, "mean_absolute_difference_as_percent_of_the_mean_size": 5.9, "mean_absolute_difference_in_changes_between_members_as_percent_of_their_mean_size": 6.8}, "HISS against HSE06": {"on_each_member's_sign": {"agree": 5, "disagree": 0}, "on_each_pair's_order": {"agree": 9, "disagree": 0, "too_close_to_tell": 1}, "mean_difference": 0.152, "mean_absolute_difference_as_percent_of_the_mean_size": 12.5, "mean_absolute_difference_in_changes_between_members_as_percent_of_their_mean_size": 17.5}, "r²SCAN against HSE06": {"on_each_member's_sign": {"agree": 5, "disagree": 0}, "on_each_pair's_order": {"agree": 10, "disagree": 0}, "mean_difference": -0.282, "mean_absolute_difference_as_percent_of_the_mean_size": 23.2, "mean_absolute_difference_in_changes_between_members_as_percent_of_their_mean_size": 16.5}}}, {"quantity": "the classical barrier to capturing an electron, in eV, where the level is in the gap and the curves give one under 2.5", "methods_and_checks": ["DFT, in supercells of 120 to 224 sites, with the screened hybrid HSE06, r²SCAN with 1/ε∞ of exact exchange (DD-r²SCAN), the middle-range hybrid HISS and plain r²SCAN. Each has its own band edges and its own curves, along the line between the two charges' minima. A small v is a vacancy. These missed their lab check: half of 16 in HSE06 were 0.12 to 2.3 eV where the measured activation energy is under 0.09, so a high one doesn't show that the real capture is slow."], "members": [{"member": "N_O", "note": "+2 is never the stable charge. HSE06's, DD-r²SCAN's and HISS's rest on an extended curve.", "HSE06": 0.04, "DD-r²SCAN": 0.07, "HISS": 0.07}, {"member": "N_O–H_i", "note": "+3 is never the stable charge. +2 is never the stable charge. Its own record has further notes. Its +2 is a form that was reached from a neighbouring charge, 0.21 eV (8% of the gap) under the search's, and other members may have such a form uncounted. DD-r²SCAN's and HISS's rest on an extended curve."}, {"member": "Mg_Zn–N_O", "note": "+2 is never the stable charge. Its own record has further notes. HSE06's, DD-r²SCAN's and HISS's rest on an extended curve.", "HSE06": 0.02, "DD-r²SCAN": 0.06, "HISS": 0.05}, {"member": "Cu_Zn–N_O", "note": "Its own record has further notes. In Cu_Zn–N_O(+3), N has left its site. In Cu_Zn–N_O(+2), N has left its site. HSE06's and DD-r²SCAN's rest on an extended curve."}, {"member": "Ag_Zn–N_O", "note": "Its own record has further notes. In Ag_Zn–N_O(+3), N has left its site. HSE06's rests on an extended curve."}]}, {"quantity": "the classical barrier to capturing a hole, in eV, where the level is in the gap and the curves give one under 2.5", "methods_and_checks": ["DFT, in supercells of 120 to 224 sites, with the screened hybrid HSE06, r²SCAN with 1/ε∞ of exact exchange (DD-r²SCAN), the middle-range hybrid HISS and plain r²SCAN. Each has its own band edges and its own curves, along the line between the two charges' minima. A small v is a vacancy. These missed their lab check: half of 16 in HSE06 were 0.12 to 2.3 eV where the measured activation energy is under 0.09, so a high one doesn't show that the real capture is slow."], "members": [{"member": "N_O", "note": "+2 is never the stable charge.", "HSE06": 0.05, "DD-r²SCAN": 0.0, "HISS": 0.0}, {"member": "N_O–H_i", "note": "+3 is never the stable charge. +2 is never the stable charge. Its own record has further notes. Its +2 is a form that was reached from a neighbouring charge, 0.21 eV (8% of the gap) under the search's, and other members may have such a form uncounted.", "DD-r²SCAN": 0.06, "HISS": 0.08}, {"member": "Mg_Zn–N_O", "note": "+2 is never the stable charge. Its own record has further notes.", "DD-r²SCAN": 0.02, "HISS": 0.02}, {"member": "Cu_Zn–N_O", "note": "Its own record has further notes. In Cu_Zn–N_O(+3), N has left its site. In Cu_Zn–N_O(+2), N has left its site.", "HSE06": 0.07, "DD-r²SCAN": 0.01, "HISS": 0.01}, {"member": "Ag_Zn–N_O", "note": "Its own record has further notes. In Ag_Zn–N_O(+3), N has left its site.", "DD-r²SCAN": 0.05, "HISS": 0.09}]}]}